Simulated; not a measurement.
{"formula": "K5PPo", "space_group": "P4/mmm", "property": "effective masses", "method": {"name": "r²SCAN+rVV10 without spin–orbit coupling or phonons, as the bare bands' conductivity masses, averaged over each edge's carriers at 300 K", "program": "The DFT code and BoltzTraP2 26.3.1", "known_error": "In our tests against HSE06 with spin–orbit coupling, r²SCAN's mean masses were 8% off for the electrons of 12 semiconductors and 13% off for the holes of nine, which were mostly too light."}, "notes": ["A carrier's mass is the harmonic mean over directions.", "The distance to the next band is the least at one k-point, among the states within 0.1 eV of the edge.", "The remaining notes are on the crystal's structure and ground state.", "Nearly all the compounds of Po from which the hull is built are copies of like elements' compounds, so a missing competing phase is likelier than usual.", "Without spin–orbit coupling, the gap in r²SCAN+rVV10 of a compound of Pb, Bi or Po can be far wider than the real one, as it is in PbTe and Bi₂Te₃."], "structure": {"cell": {"a": 5.548, "c": 8.527}, "sites": [["K", "1a", 0, 0, 0], ["K", "4i", 0, 0.5, 0.3014], ["P", "1b", 0, 0, 0.5], ["Po", "1c", 0.5, 0.5, 0]], "relaxed_in": "r²SCAN+rVV10", "starting_structure": "a guess, made by putting other elements into another crystal's structure, with its cell estimated from like compounds, by learned potentials and a fit to DFT's volumes"}, "values": {"electron_mass_mₑ": 0.2, "electron_masses_by_direction_mₑ": {"in the ab plane": 0.2, "along c": 0.22}, "electron_density_of_states_mass_mₑ": 0.2, "effective_density_of_conduction_states_at_300_K_per_cm3": 2.2e+18, "conduction_bottom_at": "Γ", "distance_to_the_next_conduction_band_eV": 0.93, "hole_mass_mₑ": 2.7, "hole_masses_by_direction_mₑ": {"in the ab plane": 1.9, "along c": 42}, "hole_density_of_states_mass_mₑ": 11, "effective_density_of_valence_states_at_300_K_per_cm3": 9.5e+20, "valence_top_at": "M", "distance_to_the_next_valence_band_eV": 0.0}, "ground_state": {"method": "r²SCAN+rVV10", "program": "dft", "energy_above_hull_meV_per_atom": 0, "magnetic_order": "none"}, "run_times": {"this_property": ["r²SCAN+rVV10 single point with band energies (7 atoms, 96 k-points, bands at 30 k-points): 27 s on 4 vCPUs (Intel Xeon).", "r²SCAN+rVV10 single point with band energies, 5 runs (7 atoms, 96 k-points): from 6 s (bands at 75 k-points) to 37 s (bands at 320 k-points) on 16 vCPUs, summing to 1.7 min.", "BoltzTraP2, band interpolation and Boltzmann transport (7 atoms, 4 bands, 483 irreducible k-points): 10 s on 4 vCPUs (AMD EPYC).", "Together these used 30 vCPU-minutes."]}}